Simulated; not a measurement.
{"formula": "Mn6O11F", "space_group": "Cm", "property": "orbital make-up of the electronic states", "method": {"name": "r²SCAN+U (U = 1.7 eV on Mn), with Löwdin's projections of the states", "program": "our DFT code", "known_error": "In our tests on eleven compounds of Cr to Ni, VASP's U, which acts on other orbitals than our DFT code's, gave the d states 1 to 9 points more of the valence edge, in one made the lowest empty state another band's, and moved the d states' centre up by up to 0.4 eV and the anion's p down by up to 0.6 in the five where those were compared, while another choice of orbitals often changes a share by 10 to 60% of itself."}, "notes": ["Our DFT code projects the states on free atoms' orbitals, made orthogonal by Löwdin's method, and our own script averages over energy, so counts and shares are approximate.", "A shell's centre is the mean energy of the middle 80% of its filled states, over all its element's atoms, and its marks are the means around their 10% and 90% points. Its count includes its share of the bonds, so a formally empty shell has one too.", "What a shell has below the lowest energy that is counted, as in the 2s bands of N, O and F, is left out, so its count can be short.", "Energies are from the valence-band top, and states are counted down to −12 eV. A shell may have gaps between its marks, so its centre is a mean and needn't be a level. Weight in a distant band can pull a mark far out, and the centre too.", "The U lowers the filled states of the shell that it acts on and raises the empty ones, so these figures depend on its size.", "The shares of the highest filled and the lowest empty state are means over any states that are degenerate with them. Those within 0.3 eV can differ, since a flatter band nearby can outweigh that state.", "The rest of the states lies in shells that aren't named, such as most elements' outer s, or in no orbital, as between the atoms. Most metals' empty p shells aren't projected on, so their neighbours' counts and shares take in part of that weight.", "The remaining notes are on the crystal's structure and ground state.", "In our tests on oxides, the gap in r²SCAN with a U missed measured ones by 0.5 eV on average, and was about as often too wide as too narrow.", "r²SCAN+U can choose the wrong magnetic order, or give one to a crystal that really has none."], "caution": "The crystal's structure or ground state is in some doubt; see the notes after the results.", "structure": {"cell": {"a": 8.601, "b": 6.198, "c": 6.994, "beta": 113.18}, "sites": [["Mn", "2a", 0, 0, 0], ["Mn", "2a", 0.0037, 0, 0.4826], ["Mn", "2a", 0.3293, 0, 0.8286], ["Mn", "2a", 0.3345, 0, 0.3191], ["Mn", "2a", 0.6525, 0, 0.6627], ["Mn", "2a", 0.6666, 0, 0.1607], ["O", "2a", 0.1064, 0, 0.2809], ["O", "2a", 0.23, 0, 0.0267], ["O", "2a", 0.4297, 0, 0.6209], ["O", "2a", 0.5665, 0, 0.3666], ["O", "2a", 0.7645, 0, 0.9571], ["O", "4b", -0.0026, 0.3052, 0.9918], ["O", "4b", 0.1652, 0.1963, 0.6635], ["O", "4b", 0.3307, 0.3049, 0.3221], ["F", "2a", 0.8866, 0, 0.6941]], "relaxed_in": "r²SCAN+U (U = 1.7 eV on Mn)", "starting_structure": "a calculated one from the Materials Project"}, "values": {"filled_shells": {"Mn 3d": {"electrons_per_atom": 4.8, "centre_eV": -4.93, "lower_mark_eV": -7.2, "upper_mark_eV": -2.2}, "O 2p": {"electrons_per_atom": 4.9, "centre_eV": -4.03, "lower_mark_eV": -6.8, "upper_mark_eV": -1.5}, "F 2p": {"electrons_per_atom": 5.6, "centre_eV": -6.51, "lower_mark_eV": -8.0, "upper_mark_eV": -4.0}}, "shares_within_0.3_eV_of_the_valence_band_top_percent": {"Mn 3d": 57, "O 2p": 30, "F 2p": 5, "the rest": 7}, "shares_within_0.3_eV_of_the_conduction_band_bottom_percent": {"Mn 3d": 76, "O 2p": 16, "F 2p": 1, "the rest": 8}, "shares_of_the_highest_filled_state_percent": {"Mn 3d": 54, "O 2p": 34, "F 2p": 6, "the rest": 6}, "shares_of_the_lowest_empty_state_percent": {"Mn 3d": 80, "O 2p": 9, "F 2p": 1, "the rest": 10}, "other_spins_edge_below_the_valence_band_top_eV": 0.79, "other_spins_edge_above_the_conduction_band_bottom_eV": 0.14, "top_and_bottom_have_opposite_spins": false}, "ground_state": {"method": "r²SCAN+U", "program": "our DFT code", "energy_above_hull_meV_per_atom": 30, "magnetic_order": "ferrimagnetic", "kind_of_order_is_decided_in_this_method": false}, "notes_on_the_results": {"notes": ["The remaining notes are on the crystal's structure and ground state.", "Another structure of this formula, one from the Materials Project in space group Amm2, lies 5 meV per atom below the crystal.", "The magnetic order is undecided, since the runs disagree on how the lowest states rank.", "Against the structure on which the magnetic orders were first compared, the lowest one's relaxation shifts atoms by up to 0.08 Å.", "The electrons with a U may settle in several states, and this is the lowest that a search found in this cell."]}, "run_times": {"this_property": ["Our DFT code, r²SCAN+U single point with density of states (18 atoms, 180 k-points, 1,296-point k-mesh for the density of states, spin-polarised): 6.2 min on 16 vCPUs (Intel Xeon)."]}}